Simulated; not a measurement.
{"material": "amorphous SiO₂/largely crystalline HfO₂ with an oxide layer of 50% Po and 50% Ta", "family": "dipole layers between amorphous silica and largely crystalline hafnia", "design": {"dopant": "Po", "codopant": "Ta", "share": 50}, "added_cations_1e14_per_cm2": {"Po": 3.63, "Ta": 3.63}, "method": "Learned potentials made this structure. NEP89 quenched the two films, and PET-MAD relaxed them, and then, with every mass set to 25 u, melted the middle of the stack at 5000 K, held it at 3200 K for 4.5 ps, cooled it to 1400 K in 9 ps and then to 100 K, and relaxed it. r²SCAN at 500 eV (PAW, Γ point, dipole correction) then relaxed it for up to 12 steps, towards 0.12 eV/Å. Atoms tagged 0 stayed where the potentials put them, and those tagged 2 moved as one body. The undoped stacks' and crystalline oxides' values were calculated beforehand in the DFT code, with the same PAW files. A threshold shift is the vacuum step of a blank, which is the same stack with a layer of HfO₂, less this stack's.", "check_against_measurements": "This method missed its check: for six elements, differences between mean shifts were 0.32 V off, where 0.25 was allowed and predicting no change gives 0.44. That supports a large change's direction, and not its size. The other quantities are unchecked. No measured shift was compared for Po.", "limits": "There is no silicon channel, gate metal or fixed charge, and the layer was put at the interface by hand. The potentials have no explicit long-range electrostatics. PET-MAD's energies favour large dipoles more than r²SCAN's do, so it probably exaggerates differences between layers. The slab's free faces can set its gap. The melt's height is fixed by an assumed volume for each oxide, which the added thickness mostly repeats.", "note": "This is one small glass. Its step scatters from glass to glass by 0.6 to 1.2 V, depending on the layer, so only the mean of many is a prediction. A state's shares are as the DFT code divides it among the atoms, and another division would give other shares.", "zero_of_the_shifts": "The blank only adds HfO₂ to HfO₂, which should shift nothing, yet its vacuum step lies 0.26 ± 0.05 V from that of the stack with no layer, for an unknown cause. So the zero of these shifts is unsure by about that much, and those from the blank were mostly more negative than the measured ones.", "threshold_shift_of_all_cells_V": {"mean": -0.796, "standard_error": 0.076, "cells": 125, "mean_from_the_stack_with_no_layer": -0.512}, "r2SCAN": {"vacuum_step_hafnia_less_silica_eV": 1.779, "slab_gap_eV": 1.09, "highest_filled_state_shares": {"O": 0.95, "Si": 0.0, "Hf": 0.05, "Ta": 0.0, "Po": 0.0}, "lowest_empty_state_shares": {"O": 0.47, "Si": 0.05, "Hf": 0.0, "Ta": 0.0, "Po": 0.48}, "threshold_shift_V": -2.795, "largest_force_left_eV_per_angstrom": 0.118, "dopants": {"Po": {"effective_coordination_number": 3.89, "oxygen_bond_angstrom": 2.077, "share_of_its_oxygens_on_Si": 0.36, "share_of_its_oxygens_on_Hf": 0.5}, "Ta": {"effective_coordination_number": 4.43, "oxygen_bond_angstrom": 1.898, "share_of_its_oxygens_on_Si": 0.24, "share_of_its_oxygens_on_Hf": 0.71}}, "Si_O_Si_bridges": 40, "oxygens_on_one_Si": 16, "O_O_bonds": 0}, "structure_from_the_learned_potentials": {"cell_angstrom": [10.5, 10.5, 30.0], "elements": "O Si O O O Si Si Si Si O O Si O O O O Si O O O O O O Si O Si O O O O O Si O O O O Si O O Si O O Si O Si Si O O O Si Si Si Si O Si Si O Si O O O Si Si O O O O O O O O O O Hf O O O Hf Hf Hf O O O Hf O O O O Hf Hf Hf Hf O Hf Hf O O O O O Hf Hf O O O Hf Hf Hf O O O O O O O Hf O O O O O O O Hf O O Hf Hf Hf O O Hf O O O O Hf O O O O O O Hf Ta O O O O O O O O O Po O O Ta Ta O O Po Po O O O Po O O Ta", "tags": "10011101111111000001100011010111011110101011100001010001110100000111000122221112212121111111212211222121222122221112111221121212211122112211221211111111111111111111111111", "positions_angstrom": [[6.067, 10.223, 12.388], [4.524, 10.298, 5.972], [1.972, 4.996, 6.518], [2.938, 10.392, 9.755], [1.594, 4.886, 10.484], [3.54, 2.918, 11.81], [3.104, 3.962, 7.088], [8.078, 6.751, 11.269], [5.964, 8.931, 11.423], [1.058, 8.474, 10.155], [8.334, 6.12, 12.685], [1.861, 9.705, 10.762], [4.564, 1.679, 11.702], [7.52, 3.332, 10.899], [4.598, 0.019, 7.61], [3.506, 0.895, 5.309], [0.924, 6.164, 6.983], [7.426, 4.479, 6.365], [9.435, 8.549, 8.682], [0.439, 5.742, 15.027], [8.8, 0.238, 9.913], [1.912, 10.171, 6.913], [0.801, 6.593, 8.552], [9.848, 1.529, 6.316], [2.726, 8.975, 11.939], [5.866, 1.368, 17.67], [3.828, 8.836, 5.748], [8.802, 1.281, 12.247], [4.62, 3.964, 6.421], [3.166, 3.276, 13.312], [3.426, 6.728, 10.467], [10.432, 7.58, 9.493], [3.237, 8.404, 8.266], [6.633, 2.238, 13.151], [2.83, 6.473, 13.005], [5.028, 7.836, 12.174], [5.472, 1.14, 12.947], [7.57, 10.186, 7.565], [8.924, 2.955, 18.74], [2.565, 8.672, 6.792], [1.082, 8.367, 14.344], [9.697, 3.078, 6.723], [7.962, 2.721, 12.4], [7.437, 8.266, 11.266], [3.47, 7.491, 11.939], [2.15, 1.126, 6.192], [9.974, 0.565, 7.629], [9.91, 5.659, 6.599], [6.497, 2.114, 6.952], [3.185, 5.185, 10.115], [7.138, 0.727, 6.382], [9.742, 0.986, 10.993], [8.919, 4.444, 7.071], [8.658, 4.427, 8.689], [4.135, 9.626, 8.895], [7.314, 4.396, 9.679], [5.329, 9.258, 9.924], [8.022, 7.274, 16.224], [6.092, 4.233, 8.567], [0.651, 0.211, 11.204], [2.488, 2.455, 7.087], [8.942, 10.105, 8.447], [6.124, 3.7, 7.024], [1.508, 7.546, 6.309], [8.492, 1.073, 5.537], [7.103, 5.86, 10.315], [10.026, 2.514, 10.483], [9.55, 6.798, 10.558], [3.309, 4.565, 8.553], [6.03, 0.002, 5.436], [0.724, 1.404, 5.459], [4.121, 4.222, 11.003], [3.6, 2.71, 22.873], [5.35, 3.826, 23.155], [0.103, 5.236, 22.673], [5.343, 5.197, 24.624], [3.434, 0.972, 19.078], [7.463, 0.222, 20.512], [10.425, 10.111, 20.497], [7.102, 1.243, 24.264], [7.1, 10.486, 22.682], [8.2, 6.572, 20.405], [1.848, 10.447, 24.636], [9.018, 5.345, 14.424], [7.097, 7.96, 22.865], [2.495, 4.465, 15.99], [5.296, 3.841, 21.094], [0.977, 9.682, 18.687], [3.726, 10.13, 20.421], [1.794, 1.079, 17.96], [10.001, 6.073, 20.715], [0.849, 4.725, 17.209], [3.588, 5.237, 22.673], [9.838, 9.491, 17.395], [8.853, 3.825, 23.158], [8.846, 5.2, 24.625], [1.758, 3.871, 21.04], [1.591, 6.751, 17.539], [8.855, 10.447, 24.634], [5.35, 10.448, 24.638], [5.347, 9.078, 23.165], [3.61, 4.929, 20.545], [3.597, 10.486, 22.681], [10.225, 1.094, 17.136], [0.102, 2.71, 22.875], [3.593, 6.488, 24.258], [1.85, 3.827, 23.161], [10.499, 3.023, 20.128], [0.101, 10.488, 22.677], [0.096, 7.962, 22.868], [5.354, 2.39, 24.684], [1.842, 7.64, 24.688], [1.51, 9.854, 16.537], [4.64, 1.177, 14.32], [3.589, 4.444, 18.611], [3.601, 1.241, 24.264], [5.537, 9.623, 20.955], [8.764, 10.122, 18.891], [4.847, 2.545, 17.17], [1.852, 2.39, 24.691], [5.348, 7.638, 24.686], [8.725, 9.221, 21.172], [5.148, 6.26, 20.289], [7.095, 6.49, 24.254], [2.288, 2.306, 10.906], [7.092, 5.236, 22.669], [3.838, 2.948, 15.201], [8.848, 9.078, 23.161], [0.102, 1.239, 24.265], [5.322, 10.37, 17.29], [3.868, 8.607, 15.601], [6.762, 5.213, 20.424], [7.104, 2.711, 22.87], [8.843, 7.64, 24.685], [2.487, 1.626, 16.001], [0.071, 5.056, 19.124], [1.846, 9.078, 23.161], [3.595, 7.961, 22.874], [6.681, 8.125, 16.541], [5.116, 4.436, 15.556], [1.846, 5.198, 24.635], [8.851, 2.391, 24.691], [9.003, 4.144, 21.088], [0.096, 6.492, 24.258], [5.034, 4.727, 17.44], [7.757, 5.695, 15.937], [7.222, 1.705, 16.742], [3.629, 8.702, 18.798], [2.322, 6.55, 20.364], [9.715, 3.894, 16.166], [9.087, 1.338, 20.851], [8.748, 7.509, 14.74], [0.498, 0.42, 13.981], [8.978, 9.928, 15.594], [9.698, 9.262, 13.889], [6.352, 1.296, 19.208], [9.171, 7.615, 17.295], [8.935, 2.4, 17.062], [1.852, 7.782, 19.103], [1.154, 3.018, 18.137], [8.779, 3.648, 13.395], [2.269, 6.636, 15.025], [1.127, 3.153, 9.521], [4.669, 6.599, 17.316], [0.957, 1.278, 19.951], [6.568, 4.606, 18.461], [2.304, 10.353, 14.78], [1.953, 9.276, 21.001], [0.088, 7.848, 19.88], [4.892, 8.505, 17.1]]}, "structure_after_r2SCAN": {"cell_angstrom": [10.5, 10.5, 30.0], "elements": "O Si O O O Si Si Si Si O O Si O O O O Si O O O O O O Si O Si O O O O O Si O O O O Si O O Si O O Si O Si Si O O O Si Si Si Si O Si Si O Si O O O Si Si O O O O O O O O O O Hf O O O Hf Hf Hf O O O Hf O O O O Hf Hf Hf Hf O Hf Hf O O O O O Hf Hf O O O Hf Hf Hf O O O O O O O Hf O O O O O O O Hf O O Hf Hf Hf O O Hf O O O O Hf O O O O O O Hf Ta O O O O O O O O O Po O O Ta Ta O O Po Po O O O Po O O Ta", "tags": "10011101111111000001100011010111011110101011100001010001110100000111000122221112212121111111212211222121222122221112111221121212211122112211221211111111111111111111111111", "positions_angstrom": [[5.987, 10.219, 12.41], [4.524, 10.298, 5.972], [1.972, 4.996, 6.518], [2.932, 10.408, 9.72], [1.539, 4.873, 10.446], [3.509, 2.914, 11.801], [3.104, 3.962, 7.088], [8.041, 6.771, 11.26], [5.918, 8.927, 11.447], [1.074, 8.509, 10.091], [8.202, 6.044, 12.629], [1.862, 9.727, 10.745], [4.539, 1.687, 11.682], [7.477, 3.353, 10.882], [4.598, 0.019, 7.61], [3.506, 0.895, 5.309], [0.924, 6.164, 6.983], [7.426, 4.479, 6.365], [9.435, 8.549, 8.682], [0.205, 5.794, 15.016], [8.811, 0.27, 9.891], [1.912, 10.171, 6.913], [0.801, 6.593, 8.552], [9.848, 1.529, 6.316], [2.709, 8.992, 11.916], [5.673, 1.35, 17.616], [3.828, 8.836, 5.748], [8.725, 1.277, 12.211], [4.62, 3.964, 6.421], [3.044, 3.266, 13.265], [3.362, 6.737, 10.466], [10.434, 7.588, 9.508], [3.237, 8.404, 8.266], [6.573, 2.237, 13.135], [2.752, 6.515, 13.037], [4.985, 7.81, 12.149], [5.398, 1.146, 12.969], [7.57, 10.186, 7.565], [8.722, 2.885, 18.691], [2.565, 8.672, 6.792], [0.893, 8.352, 14.292], [9.697, 3.078, 6.723], [7.903, 2.723, 12.394], [7.403, 8.288, 11.276], [3.412, 7.479, 11.97], [2.15, 1.126, 6.192], [9.974, 0.565, 7.629], [9.91, 5.659, 6.599], [6.497, 2.114, 6.952], [3.143, 5.197, 10.12], [7.138, 0.727, 6.382], [9.727, 1.014, 11.004], [8.919, 4.444, 7.071], [8.658, 4.427, 8.689], [4.135, 9.626, 8.895], [7.308, 4.423, 9.678], [5.321, 9.261, 9.921], [7.752, 7.327, 16.093], [6.092, 4.233, 8.567], [0.646, 0.243, 11.145], [2.488, 2.455, 7.087], [8.942, 10.105, 8.447], [6.124, 3.7, 7.024], [1.508, 7.546, 6.309], [8.492, 1.073, 5.537], [7.112, 5.922, 10.216], [10.021, 2.559, 10.534], [9.549, 6.851, 10.599], [3.309, 4.565, 8.553], [6.03, 0.002, 5.436], [0.724, 1.404, 5.459], [4.075, 4.229, 10.998], [3.39, 2.644, 22.813], [5.14, 3.761, 23.094], [-0.107, 5.171, 22.612], [5.133, 5.132, 24.563], [3.232, 0.947, 19.029], [7.257, 0.202, 20.487], [10.217, 10.089, 20.461], [6.893, 1.178, 24.204], [6.891, 10.421, 22.622], [8.011, 6.558, 20.391], [1.639, 10.382, 24.576], [8.834, 5.34, 14.45], [6.888, 7.895, 22.805], [2.24, 4.481, 15.881], [5.094, 3.788, 21.014], [0.759, 9.659, 18.624], [3.524, 10.114, 20.388], [1.594, 1.055, 17.927], [9.803, 6.05, 20.685], [0.604, 4.706, 17.197], [3.378, 5.172, 22.612], [9.62, 9.493, 17.36], [8.644, 3.76, 23.097], [8.637, 5.135, 24.564], [1.555, 3.824, 20.962], [1.414, 6.749, 17.429], [8.646, 10.382, 24.574], [5.141, 10.383, 24.577], [5.138, 9.013, 23.104], [3.417, 4.877, 20.498], [3.387, 10.42, 22.62], [10.044, 1.074, 17.061], [-0.107, 2.645, 22.815], [3.384, 6.423, 24.198], [1.641, 3.762, 23.101], [10.284, 2.984, 20.105], [-0.108, 10.422, 22.616], [-0.114, 7.896, 22.808], [5.144, 2.325, 24.624], [1.633, 7.575, 24.627], [1.326, 9.838, 16.473], [4.528, 1.212, 14.303], [3.417, 4.449, 18.524], [3.392, 1.176, 24.204], [5.327, 9.59, 20.875], [8.546, 10.132, 18.824], [4.689, 2.558, 17.108], [1.643, 2.325, 24.631], [5.138, 7.572, 24.626], [8.514, 9.193, 21.094], [4.944, 6.22, 20.269], [6.885, 6.425, 24.193], [2.295, 2.296, 10.832], [6.883, 5.171, 22.608], [3.645, 2.987, 15.211], [8.638, 9.013, 23.1], [-0.108, 1.174, 24.204], [5.078, 10.382, 17.199], [3.596, 8.545, 15.542], [6.574, 5.198, 20.422], [6.894, 2.646, 22.81], [8.634, 7.575, 24.625], [2.321, 1.618, 15.96], [-0.155, 5.041, 19.061], [1.636, 9.013, 23.101], [3.386, 7.896, 22.814], [6.423, 8.212, 16.329], [4.889, 4.492, 15.537], [1.637, 5.133, 24.574], [8.642, 2.326, 24.631], [8.795, 4.12, 21.022], [-0.114, 6.427, 24.198], [4.914, 4.744, 17.444], [7.472, 5.738, 15.856], [7.027, 1.64, 16.674], [3.407, 8.697, 18.706], [2.101, 6.487, 20.274], [9.456, 3.916, 16.147], [8.887, 1.312, 20.82], [8.524, 7.519, 14.623], [0.361, 0.427, 13.893], [8.803, 9.946, 15.512], [9.569, 9.267, 13.857], [6.142, 1.259, 19.15], [8.878, 7.65, 17.191], [8.728, 2.36, 17.013], [1.645, 7.766, 19.063], [0.959, 3.002, 18.062], [8.745, 3.634, 13.364], [2.068, 6.614, 15.095], [1.1, 3.15, 9.557], [4.568, 6.623, 17.313], [0.741, 1.244, 19.879], [6.454, 4.576, 18.436], [2.131, 10.371, 14.754], [1.754, 9.203, 20.911], [-0.128, 7.806, 19.778], [4.658, 8.52, 17.028]]}, "run_times": ["melt and quench of 2 cells with the learned potential PET-MAD, 64 runs (170 atoms): 2,126 to 9,686 s each on 4 vCPUs (AMD EPYC, Intel Xeon).", "r²SCAN relaxation, 126 runs (170 atoms): 477 to 2,727 s each on 16 vCPUs (AMD EPYC, Intel Xeon).", "HSE06 single point, 4 runs (170 atoms): 732 to 1,342 s each on 16 vCPUs (AMD EPYC, Intel Xeon)."]}